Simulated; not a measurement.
{"formula": "TlNi2Se2", "space_group": "I4/mmm", "property": "phonon-limited electrical resistivity", "method": {"name": "An attempt at harmonic phonons and their coupling to the electrons by linear response in r²SCAN, without spin–orbit coupling, and then at the Boltzmann equation, whose result our own script scales to the converged plasma energy", "program": "dft", "known_error": "In our tests it gave 0.35 to 1.6 times the measured resistivities of 37 compounds, and typically 0.85 times."}, "notes": ["The remaining notes are on the crystal's structure and ground state.", "r²SCAN can give a metal moments that are too large, or that the real one lacks, and can choose the wrong order."], "caution": "Some of these results are doubtful; see the notes after them.", "values": {"resistivity_300K_microohm_cm": null}, "structure": {"cell": {"a": 3.721, "c": 14.603}, "sites": [["Tl", "2a", 0, 0, 0], ["Ni", "4d", 0, 0.5, 0.25], ["Se", "4e", 0, 0, 0.3517]], "relaxed_in": "r²SCAN", "starting_structure": "a measured one from the Crystallography Open Database"}, "measured": ["The measured resistivity is 108.1 μΩ cm, along c, at 300 K, by electrical transport measurements, on a single crystal (Wang et al., arXiv:1303.4658, 2013).", "The measured resistivity is 68.69 μΩ cm, in the basal plane, at 300 K, by electrical transport measurements, on a single crystal (Wang et al., arXiv:1303.4658, 2013).", "A measured resistivity includes scattering by defects, and in a magnet by spins."], "ground_state": {"method": "r²SCAN", "program": "dft", "energy_above_hull_meV_per_atom": 39, "magnetic_order": "antiferromagnetic"}, "notes_on_the_results": {"notes": ["No value is given. The ground state has moments, which a run in PBEsol didn't keep, and this calculation is of the crystal without them.", "The run's numbers follow all the same. They may be far off.", "The DFT code relaxed the crystal again in r²SCAN, where its volume is 0.6% smaller and its cell's proportions change by 13%. Linear response gave its harmonic phonons and their coupling to the electrons, on a mesh that stands for a supercell 12 Å wide. The electrons' smearing of 0.4 eV, with which the phonons were calculated, can hide a weak charge-density wave. For the sums over the Fermi surface, the phonons and their coupling were interpolated onto a much denser mesh.", "By the Boltzmann equation, phonons give a perfect crystal 106 μΩ cm at 300 K, as the inverse of its mean conductivity. It is 82.7 in the plane of a and b, and 238 along c.", "Carriers, in r²SCAN: a plasma energy of 3.97 eV, 0.90 states per eV per atom at the Fermi level, and a root mean square speed of 0.37 × 10⁶ m/s. The plasma energy is a root mean square over directions. It is 4.43 in the plane of a and b, and 2.81 along c.", "Scattering: λ = 1.37, and λ_tr = 1.44 with each collision counted by how much it turns the current. Half of λ_tr comes from phonons under 6.5 meV. The lifetime, by Drude's formula, is 2.94 fs.", "In μΩ cm, the resistivity is 1207 λ_tr over the square of the plasma energy in eV, times 0.99 for how fully 300 K excites the phonons, and times 0.97 for the rest: the current favours the states that scatter least, and the bands change within kT of the Fermi level. With only the temperature and the phonons' excitation changed, as in Ziman's formula, it rises by 0.341% per K at 300 K, and falls to 23.8 μΩ cm at 77 K, where that formula errs high. Half of the resistivity at 77 K comes from phonons under 5.8 meV.", "The mean free path, weighted by the current, is 1.21 nm. That is so short that a real crystal's resistivity would begin to saturate, below this value. A square wire 8 nm wide along a, the best of three directions at right angles, would have 90.6 μΩ cm, if its walls scatter every electron diffusely. Wires in other directions may differ: in our two tests on cubic metals, they gave up to 7% more in NiAl, and about twice as much in ReO₃.", "By Drude's formula, the resistivity is scaled from the plasma energy on the Fermi surface's mesh to the converged one. The mean free path isn't scaled, and its change with the mesh isn't given. With an eighth of the points on the mesh for the Fermi surface, the resistivity comes out 1% lower, and the wire's differs by 1%. The full mesh's density of states is within 3% of the converged one. The phonons' own mesh wasn't refined. The phonons were calculated directly at none of the wavevectors that would double the primitive cell, so an instability there could be missed.", "Its λ is over 1.3, and one so large is often overstated. In our test, three compounds with one got about two to four times the λ that measurements give. The resistivity rises with λ. Spin fluctuations are left out, and if they are strong here they would add to the resistivity. Spin–orbit coupling is left out, which may matter with Tl.", "The remaining notes are on the crystal's structure and ground state.", "Its cell's c ends 9% longer than in the measured structure from which it began, which is beyond the usual error."]}, "run_times": {"this_property": ["r²SCAN single point (5 atoms, 100 k-points): 7 s on 4 vCPUs (Intel Xeon).", "r²SCAN relaxation, 2 runs (5 atoms, 400 k-points): 7 s (2 steps) and 12 s (8 steps) on 4 vCPUs (AMD EPYC).", "r²SCAN relaxation (5 atoms, 972 k-points, 4 steps): 8 s on 16 vCPUs (AMD EPYC).", "r²SCAN DFPT electron–phonon coupling with its ground state, Boltzmann resistivity and Eliashberg equations (5 atoms, 9×9×9 k-mesh, 3×3×3 q-mesh, 22×22×22 fine k- and q-mesh): 26 min on 60 vCPUs (Intel Xeon).", "Together these used 26 vCPU-hours."]}}